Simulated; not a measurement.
{"material": "amorphous SiO₂/largely crystalline HfO₂ with an oxide layer of 75% Li and 25% W", "family": "dipole layers between amorphous silica and largely crystalline hafnia", "design": {"dopant": "Li", "codopant": "W", "share": 25}, "added_cations_1e14_per_cm2": {"Li": 5.44, "W": 1.81}, "method": "Learned potentials made this structure. NEP89 quenched the two films, and PET-MAD relaxed them, and then, with every mass set to 25 u, melted the middle of the stack at 5000 K, held it at 3200 K for 4.5 ps, cooled it to 1400 K in 9 ps and then to 100 K, and relaxed it. r²SCAN at 500 eV (PAW, Γ point, dipole correction) then relaxed it for up to 12 steps, towards 0.12 eV/Å. Atoms tagged 0 stayed where the potentials put them, and those tagged 2 moved as one body. The undoped stacks' and crystalline oxides' values were calculated beforehand in the DFT code, with the same PAW files. A threshold shift is the vacuum step of a blank, which is the same stack with a layer of HfO₂, less this stack's.", "check_against_measurements": "This method missed its check: for six elements, differences between mean shifts were 0.32 V off, where 0.25 was allowed and predicting no change gives 0.44. That supports a large change's direction, and not its size. The other quantities are unchecked. No measured shift was compared for Li. No measured shift was compared for W.", "limits": "There is no silicon channel, gate metal or fixed charge, and the layer was put at the interface by hand. The potentials have no explicit long-range electrostatics. PET-MAD's energies favour large dipoles more than r²SCAN's do, so it probably exaggerates differences between layers. The slab's free faces can set its gap. The melt's height is fixed by an assumed volume for each oxide, which the added thickness mostly repeats.", "note": "This is one small glass. Its step scatters from glass to glass by 0.6 to 1.2 V, depending on the layer, so only the mean of many is a prediction. A state's shares are as the DFT code divides it among the atoms, and another division would give other shares.", "zero_of_the_shifts": "The blank only adds HfO₂ to HfO₂, which should shift nothing, yet its vacuum step lies 0.26 ± 0.05 V from that of the stack with no layer, for an unknown cause. So the zero of these shifts is unsure by about that much, and those from the blank were mostly more negative than the measured ones.", "threshold_shift_of_all_cells_V": {"mean": -0.741, "standard_error": 0.079, "cells": 127, "mean_from_the_stack_with_no_layer": -0.474}, "r2SCAN": {"vacuum_step_hafnia_less_silica_eV": -2.108, "slab_gap_eV": 3.477, "highest_filled_state_shares": {"Si": 0.04, "O": 0.95, "Hf": 0.0, "Li": 0.0, "W": 0.0}, "lowest_empty_state_shares": {"Si": 0.0, "O": 0.38, "Hf": 0.18, "Li": 0.0, "W": 0.44}, "threshold_shift_V": 0.629, "largest_force_left_eV_per_angstrom": 0.07, "dopants": {"Li": {"effective_coordination_number": 3.25, "oxygen_bond_angstrom": 1.976, "share_of_its_oxygens_on_Si": 0.75, "share_of_its_oxygens_on_Hf": 0.19}, "W": {"effective_coordination_number": 4.16, "oxygen_bond_angstrom": 1.805, "share_of_its_oxygens_on_Si": 0.11, "share_of_its_oxygens_on_Hf": 0.67}}, "Si_O_Si_bridges": 46, "oxygens_on_one_Si": 6, "O_O_bonds": 0}, "structure_from_the_learned_potentials": {"cell_angstrom": [10.5, 10.5, 28.0], "elements": "Si O Si O O O O O O Si O O Si O O O Si O O O Si O O O Si O O O O O Si O Si Si Si Si Si Si O O O O O Si Si O O O Si O O Si O Si Si O O Si O Si O O O O Si O O O O O Si O O Hf O O O O O O O O Hf Hf O Hf O O Hf O O O O O O O O O Hf Hf Hf Hf Hf Hf Hf O Hf O O O O O Hf Hf Hf Hf O O O Hf O O O Hf O O O Hf O O O O O Hf Hf O O O O Hf O Hf O O O Li O O O Li O O Li Li Li W Li O W O O", "tags": "00101001100001000111111100000101000011100011011011010110011001000110111021122122111211212121211222121211122111121121221122221122221212211212122111111111111111111", "positions_angstrom": [[4.132, 8.754, 5.843], [2.688, 8.373, 5.141], [0.416, 9.885, 11.584], [7.721, 10.191, 6.204], [9.74, 8.78, 11.432], [3.812, 10.216, 6.45], [1.936, 1.716, 5.961], [7.03, 2.473, 10.347], [3.113, 8.539, 12.52], [5.612, 3.394, 6.554], [0.353, 2.418, 8.051], [10.269, 0.332, 6.557], [8.254, 7.881, 8.378], [9.613, 2.885, 10.228], [8.756, 3.938, 7.813], [3.432, 5.638, 8.261], [9.342, 2.672, 8.644], [1.878, 2.165, 10.37], [1.153, 6.445, 12.651], [5.865, 4.743, 10.561], [3.444, 9.079, 10.906], [4.299, 2.69, 10.156], [0.71, 4.126, 11.53], [1.416, 6.152, 9.904], [0.407, 1.832, 6.512], [3.043, 1.366, 8.23], [9.001, 9.326, 8.361], [4.945, 4.82, 6.131], [0.233, 7.231, 5.462], [1.699, 9.46, 10.746], [9.237, 6.753, 5.901], [3.394, 7.89, 9.758], [8.638, 3.799, 6.186], [2.546, 6.866, 8.886], [3.883, 5.871, 6.706], [1.753, 7.31, 5.988], [0.611, 5.761, 11.31], [5.057, 5.06, 11.951], [3.802, 0.144, 10.466], [9.83, 2.774, 5.685], [2.514, 5.866, 5.811], [5.71, 3.415, 8.159], [1.154, 2.08, 12.852], [1.602, 0.841, 13.811], [7.04, 8.724, 5.985], [3.504, 4.981, 11.858], [0.779, 10.019, 13.203], [8.46, 1.379, 8.166], [5.791, 3.266, 9.784], [10.252, 0.834, 11.183], [4.424, 7.41, 6.731], [8.68, 7.573, 11.311], [5.634, 8.903, 5.18], [5.861, 8.066, 12.451], [0.537, 2.409, 11.288], [9.16, 6.843, 7.524], [8.917, 5.226, 5.473], [3.247, 1.489, 9.821], [7.918, 7.51, 9.873], [3.354, 1.25, 6.662], [6.888, 8.104, 7.506], [9.484, 6.137, 11.243], [7.098, 3.296, 5.889], [4.581, 2.198, 6.15], [8.854, 0.055, 7.316], [3.198, 0.349, 13.766], [8.4, 3.472, 13.241], [1.863, 7.658, 7.608], [7.495, 7.96, 12.356], [5.164, 8.763, 11.193], [3.711, 9.28, 13.883], [8.114, 7.74, 5.238], [9.178, 1.539, 22.805], [6.688, 1.598, 17.337], [8.001, 5.033, 19.231], [6.37, 1.536, 22.855], [9.179, 5.041, 22.803], [8.416, 8.483, 18.935], [1.44, 3.287, 21.043], [3.935, 8.537, 22.806], [5.671, 10.279, 17.062], [0.095, 4.785, 18.723], [1.976, 8.534, 16.934], [10.474, 10.286, 22.432], [0.423, 5.441, 15.832], [4.077, 3.31, 18.683], [3.93, 1.544, 22.801], [2.815, 5.075, 19.211], [7.807, 1.538, 21.332], [5.329, 1.572, 18.876], [3.971, 6.786, 20.846], [8.028, 3.246, 17.238], [9.185, 8.539, 22.806], [6.948, 4.878, 15.302], [3.056, 6.694, 17.134], [3.927, 5.041, 22.807], [6.368, 5.037, 22.856], [3.964, 3.294, 20.846], [6.734, 4.968, 17.442], [5.224, 6.788, 22.432], [6.918, 8.726, 17.357], [2.558, 5.039, 21.33], [9.242, 3.278, 18.781], [9.491, 6.576, 18.81], [4.359, 6.87, 18.729], [6.69, 3.288, 21.042], [10.476, 6.788, 22.427], [5.97, 6.873, 17.257], [8.15, 0.024, 17.206], [5.446, 3.338, 17.116], [8.044, 1.55, 19.226], [9.216, 3.286, 20.848], [1.641, 5.234, 17.448], [1.681, 1.323, 17.296], [7.806, 5.038, 21.332], [4.286, 10.272, 18.723], [9.218, 10.286, 20.848], [1.12, 5.038, 22.853], [0.003, 1.791, 18.369], [9.431, 10.452, 18.667], [1.119, 1.537, 22.859], [6.376, 8.539, 22.857], [6.693, 10.287, 21.04], [5.219, 3.288, 22.43], [5.516, 8.613, 18.994], [8.198, 8.139, 15.865], [6.694, 6.789, 21.045], [5.226, 10.286, 22.43], [1.443, 10.288, 21.044], [3.969, 10.284, 20.849], [8.64, 6.042, 17.078], [9.219, 6.789, 20.846], [3.042, 10.338, 17.123], [2.562, 8.539, 21.332], [2.556, 1.538, 21.333], [2.802, 1.507, 19.154], [2.474, 3.324, 17.259], [1.446, 6.79, 21.038], [0.435, 8.131, 15.463], [10.47, 3.286, 22.432], [0.6, 9.945, 17.714], [7.811, 8.538, 21.333], [1.126, 8.536, 22.855], [0.615, 7.188, 17.925], [2.951, 8.567, 15.105], [2.977, 6.555, 12.586], [5.617, 3.858, 13.013], [5.303, 5.035, 18.929], [5.443, 6.484, 12.637], [0.348, 5.047, 13.855], [1.266, 1.21, 15.349], [6.758, 1.981, 15.143], [1.261, 8.106, 13.673], [8.314, 1.194, 10.648], [8.198, 3.87, 11.196], [9.576, 6.928, 15.577], [2.682, 3.972, 10.658], [2.924, 8.536, 19.05], [6.944, 3.491, 14.208], [9.211, 6.361, 14.001], [5.321, 8.917, 13.79]]}, "structure_after_r2SCAN": {"cell_angstrom": [10.5, 10.5, 28.0], "elements": "Si O Si O O O O O O Si O O Si O O O Si O O O Si O O O Si O O O O O Si O Si Si Si Si Si Si O O O O O Si Si O O O Si O O Si O Si Si O O Si O Si O O O O Si O O O O O Si O O Hf O O O O O O O O Hf Hf O Hf O O Hf O O O O O O O O O Hf Hf Hf Hf Hf Hf Hf O Hf O O O O O Hf Hf Hf Hf O O O Hf O O O Hf O O O Hf O O O O O Hf Hf O O O O Hf O Hf O O O Li O O O Li O O Li Li Li W Li O W O O", "tags": "00101001100001000111111100000101000011100011011011010110011001000110111021122122111211212121211222121211122111121121221122221122221212211212122111111111111111111", "positions_angstrom": [[4.132, 8.754, 5.843], [2.688, 8.373, 5.141], [0.42, 9.89, 11.507], [7.721, 10.191, 6.204], [9.704, 8.824, 11.38], [3.812, 10.216, 6.45], [1.936, 1.716, 5.961], [7.038, 2.37, 10.287], [3.114, 8.546, 12.444], [5.612, 3.394, 6.554], [0.353, 2.418, 8.051], [10.269, 0.332, 6.557], [8.254, 7.881, 8.378], [9.623, 2.914, 10.22], [8.756, 3.938, 7.813], [3.432, 5.638, 8.261], [9.342, 2.672, 8.644], [1.886, 2.248, 10.328], [1.203, 6.447, 12.602], [5.977, 4.671, 10.568], [3.454, 9.092, 10.855], [4.318, 2.693, 10.145], [0.667, 4.142, 11.588], [1.415, 6.104, 9.863], [0.407, 1.832, 6.512], [3.043, 1.366, 8.23], [9.001, 9.326, 8.361], [4.945, 4.82, 6.131], [0.233, 7.231, 5.462], [1.691, 9.441, 10.666], [9.237, 6.753, 5.901], [3.409, 7.888, 9.736], [8.638, 3.799, 6.186], [2.546, 6.866, 8.886], [3.883, 5.871, 6.706], [1.753, 7.31, 5.988], [0.61, 5.767, 11.283], [5.018, 5.046, 11.842], [3.779, 0.173, 10.487], [9.83, 2.774, 5.685], [2.514, 5.866, 5.811], [5.71, 3.415, 8.159], [1.191, 2.082, 12.816], [1.618, 0.807, 13.733], [7.04, 8.724, 5.985], [3.487, 5.07, 11.551], [0.798, 10.0, 13.123], [8.46, 1.379, 8.166], [5.819, 3.21, 9.762], [10.292, 0.858, 11.131], [4.424, 7.41, 6.731], [8.674, 7.589, 11.277], [5.634, 8.903, 5.18], [5.861, 8.036, 12.395], [0.548, 2.439, 11.259], [9.16, 6.843, 7.524], [8.917, 5.226, 5.473], [3.244, 1.517, 9.816], [7.884, 7.509, 9.864], [3.354, 1.25, 6.662], [6.888, 8.104, 7.506], [9.513, 6.186, 11.185], [7.098, 3.296, 5.889], [4.581, 2.198, 6.15], [8.854, 0.055, 7.316], [3.216, 0.321, 13.725], [8.165, 3.26, 13.0], [1.863, 7.658, 7.608], [7.494, 7.92, 12.344], [5.179, 8.77, 11.15], [3.72, 9.249, 13.812], [8.114, 7.74, 5.238], [9.226, 1.334, 22.622], [6.677, 1.391, 17.09], [8.024, 4.823, 19.047], [6.417, 1.332, 22.672], [9.227, 4.837, 22.62], [8.43, 8.278, 18.747], [1.487, 3.083, 20.86], [3.982, 8.333, 22.623], [5.672, 10.062, 16.859], [0.114, 4.57, 18.533], [1.97, 8.344, 16.782], [10.521, 10.081, 22.249], [0.481, 5.224, 15.648], [4.11, 3.12, 18.5], [3.977, 1.339, 22.618], [2.857, 4.892, 19.034], [7.855, 1.334, 21.149], [5.355, 1.374, 18.661], [4.018, 6.582, 20.663], [8.033, 3.023, 17.047], [9.233, 8.335, 22.623], [6.936, 4.672, 15.129], [3.072, 6.503, 16.954], [3.974, 4.837, 22.624], [6.416, 4.832, 22.673], [4.012, 3.09, 20.663], [6.757, 4.766, 17.25], [5.271, 6.583, 22.249], [6.936, 8.52, 17.154], [2.606, 4.835, 21.147], [9.244, 3.068, 18.594], [9.503, 6.363, 18.619], [4.387, 6.66, 18.537], [6.737, 3.084, 20.86], [10.524, 6.584, 22.244], [5.992, 6.661, 17.072], [8.151, -0.167, 17.01], [5.442, 3.162, 16.927], [8.066, 1.347, 19.053], [9.263, 3.082, 20.666], [1.664, 5.028, 17.28], [1.694, 1.139, 17.184], [7.854, 4.834, 21.149], [4.32, 10.07, 18.538], [9.266, 10.082, 20.665], [1.168, 4.834, 22.67], [0.009, 1.582, 18.222], [9.423, 10.253, 18.478], [1.167, 1.332, 22.676], [6.424, 8.335, 22.674], [6.741, 10.083, 20.857], [5.267, 3.084, 22.247], [5.545, 8.409, 18.802], [8.242, 7.905, 15.708], [6.742, 6.585, 20.862], [5.274, 10.082, 22.247], [1.49, 10.084, 20.861], [4.017, 10.08, 20.666], [8.685, 5.791, 16.886], [9.267, 6.585, 20.663], [3.043, 10.155, 16.981], [2.61, 8.335, 21.149], [2.603, 1.334, 21.15], [2.841, 1.316, 19.0], [2.503, 3.13, 17.11], [1.493, 6.585, 20.855], [0.454, 7.918, 15.293], [10.517, 3.082, 22.249], [0.605, 9.747, 17.56], [7.859, 8.334, 21.15], [1.174, 8.332, 22.672], [0.629, 6.975, 17.759], [2.947, 8.471, 14.982], [3.014, 6.603, 12.411], [5.359, 3.812, 12.962], [5.342, 4.834, 18.76], [5.41, 6.455, 12.567], [0.656, 4.826, 13.678], [1.238, 1.126, 15.264], [6.609, 1.777, 14.946], [1.302, 8.075, 13.569], [8.336, 1.137, 10.634], [8.116, 3.837, 11.099], [9.61, 6.689, 15.389], [2.67, 4.124, 10.258], [2.95, 8.333, 18.883], [6.762, 3.308, 14.022], [9.201, 6.113, 13.836], [5.324, 8.877, 13.742]]}, "run_times": ["melt and quench of 2 cells with the learned potential PET-MAD, 64 runs (161 atoms): 2,930 to 5,419 s each on 4 vCPUs (AMD EPYC, Intel Xeon).", "r²SCAN relaxation, 127 runs (161 atoms): 95 to 744 s each on 16 vCPUs (AMD EPYC, Intel Xeon).", "HSE06 single point, 4 runs (161 atoms): 447 to 603 s each on 16 vCPUs (AMD EPYC, Intel Xeon)."]}